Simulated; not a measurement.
{"what": "The least recoil energy that knocks SiF off a surface, as in sputtering and in the ion step of plasma atomic layer etching", "surface": "a rearranged form of amorphous SiO₂ with OH, then modified (OH replaced by F: 1 in the cell, or 0.7 per nm²)", "kick": "It's given to the group SiF, led by its Si, along the outward normal. All its atoms get the same velocity, whereas a real collision usually hits one. Of a recoil of the Si alone, only 60% would be the motion of the group as a whole, so its threshold could be quite different.", "series": "Other records change the material, its ending, the modifier, its coverage, the kicked atoms or the angle.", "method": "Born–Oppenheimer molecular dynamics in plane-wave PAW DFT, with r²SCAN in VASP, a cutoff of 400 eV and no dipole correction. It has Γ alone, Gaussian smearing of 0.08 eV, whose free energy it follows, and the PAW files F, H, O and Si.", "search": "The kicked atoms are given one common velocity, and the rest start still, at 0 K. Velocity Verlet moves them on VASP's forces, with no thermostat and a time step that keeps each move under about 0.1 Å. As bonds stretch, the electrons are solved again from spin-polarised starts, and a lower state is taken. A trial near the threshold then goes back to about where that state became the lower. The energy that it still gains is added to the outward motion of the kicked atoms and their ligands. A trial ends once the leading atom has turned back, or has come clear, with whatever it carries, by 2.5 Å more than the covalent radii's sum and at least 4 Å, or by 0.8 Å less once it's over the whole slab and pulled by under 0.2 eV/Å. One that does neither in 1.6 ps or 700 steps, or that nears the slab's next image, counts as not leaving. One that is clear counts as leaving if it has energy to spare. That is its kinetic energy along the normal, less the binding that remains and the numerical drift of the total energy, of which a hot molecule, or one with atoms that weren't kicked, is charged only its rise's share. The binding comes from the slab and the fragment calculated apart, each neutral and as it stands. Kicks are tried until one that takes it off and one that doesn't lie within 6%. That assumes that a stronger kick never does less, which can fail where the atom runs into others or can take them with it. Where that seemed likely, a weaker kick was tried too.", "limits": "This is one site and one direction, and counts only the first flight. What leaves is taken to be neutral, and the electrons stay in their lowest state that was found. Their total spin is free to change, which a real flight may be too quick for, and would then cost more. There are no vibrations, which would spread the threshold, and no spin–orbit coupling, which would lower it for a heavy open-shell atom. It isn't the ion energy at which sputtering begins, since an ion passes on only part of its energy, and that has to be turned outwards.", "check_against_measurements": "Three thresholds in r²SCAN were checked against electron-beam damage. A threshold's largest part is the energy to free an atom, which was checked by 24 elements' cohesive energies, without zero-point or spin–orbit terms. In r²SCAN those are a mean of 0.36 eV (6%) off, and the differences between elements 0.51 eV (25%), of which 94% have the right sign. The three thresholds meet the marks that were set beforehand, and those differences miss theirs, of 20%. Neither check has a surface of this sort, so it's unchecked.", "slab": "FH₁₁O₅₉Si₂₉, over 145 Å². The slab was cut from a glass that the learned potential PET-MAD-S 1.6 quenched from the melt, and that r²SCAN+rVV10 relaxed to zero stress. Its lower part is held, and the cut bonds there are capped with H or OH. That potential chose which silanols to condense, and annealed the top, and r²SCAN+rVV10 then chose among several forms. This is one patch of 1.5 nm² of one glass, whose sites differ from each other and from other patches'. It has strained small rings, and hollows about 5 Å deep. All that, and any count in its name, describes the surface as it was first made. A further search with nothing added, on learned potentials and then in DFT, found a rearranged form, which is the start here. Its energy against the first, in eV a cell, is -1.62 in r²SCAN+rVV10, -2.00 in RPBE and -1.62 in rev-vdW-DF2. Back bonds broken: 3 Si–O. New ones: 2 Si–O. A real surface needn't have this form. The modified layer is the lowest, in r²SCAN+rVV10 in our DFT code, of those that learned potentials proposed after 3,636 trial structures. A plasma leaves a layer that is less ordered, and often thicker. Its lattice is r²SCAN+rVV10's, from our DFT code. Its free atoms were relaxed in r²SCAN in VASP, to a largest force of 0.03 eV/Å.", "threshold_in_r²SCAN": {"eV": 24.7, "between_eV": [24.02, 25.34], "found": "as the middle of those two kicks, to within 2.7%", "the_Si_leaves_just_above_it_as": "SiFO"}, "the_kicked_atoms": {"about": "In r²SCAN, before the kick. Bonds are judged by distance, up to 1.25 times the covalent radii's sum, but none is counted between a compound's cations, and only one for an H on a non-metal. Bader's charges scatter by about 0.1 e between like atoms.", "kicked_mass_Da": 47.1, "depth_of_the_Si_under_the_highest_atom_Å": 2.38, "bonds_to_the_rest_Å": {"Si–O": [1.61, 1.62, 1.64]}, "bonds_within_the_group_Å": {"Si–F": [1.58]}, "Bader_charges_e": {"the_kicked_Si": 3.24, "the_whole_group": 2.41, "mean_of_the_atoms_that_hold_it": {"O": -1.62}}, "the_slab's_gap_on_these_k_points_eV": 6.44}, "frozen_removal_energy": {"about": "The energy to take the kicked atoms far away with every atom frozen, theirs and the slab's, as single points on the r²SCAN structure. The slab and the free atoms are each neutral, and each the lowest that a few starting spins led to. The other methods start from r²SCAN's electronic states, and only rVV10 has long-range dispersion. Nothing relaxes, so it's more than a desorption energy.", "eV": {"r²SCAN": 15.9, "r²SCAN+rVV10": 16.06, "PBEsol": 16.04, "RPBE": 14.49, "HSE06": 15.77}, "the_methods": "agree that it costs energy", "spread_eV": 1.57, "spread_%_of_r²SCAN's": 9.8, "moments_in_r²SCAN_μB": {"free SiF": 1, "the slab that is left": 1.0}}, "trials_in_r²SCAN": [{"kick_eV": 20.42, "outcome": "the Si turned back", "after_fs": 128, "steps_calculated": 98, "highest_rise_of_the_group's_centre_Å": 3.2, "gained_by_changes_of_spin_state_eV": 0.01, "drift_of_the_total_energy_%_of_the_kick": 1.3}, {"kick_eV": 22.56, "outcome": "the Si turned back", "after_fs": 126, "steps_calculated": 98, "highest_rise_of_the_group's_centre_Å": 3.31, "gained_by_changes_of_spin_state_eV": 0.01, "drift_of_the_total_energy_%_of_the_kick": -0.2}, {"kick_eV": 24.02, "outcome": "the Si turned back", "after_fs": 131, "steps_calculated": 103, "highest_rise_of_the_group's_centre_Å": 3.6, "gained_by_changes_of_spin_state_eV": 0.03, "drift_of_the_total_energy_%_of_the_kick": 0.1}, {"kick_eV": 25.34, "outcome": "SiFO leaves", "after_fs": 126, "steps_calculated": 95, "highest_rise_of_the_group's_centre_Å": 4.97, "kinetic_energy_along_the_normal_eV": 1.7, "binding_that_remains_eV": 0.06, "spare_eV": 1.6, "gained_by_changes_of_spin_state_eV": 0.01, "drift_of_the_total_energy_%_of_the_kick": 0.2}, {"kick_eV": 26.73, "outcome": "SiFO leaves", "after_fs": 96, "steps_calculated": 76, "highest_rise_of_the_group's_centre_Å": 4.79, "kinetic_energy_along_the_normal_eV": 3.48, "binding_that_remains_eV": 0.15, "spare_eV": 3.37, "gained_by_changes_of_spin_state_eV": 0.01, "drift_of_the_total_energy_%_of_the_kick": -0.2}, {"kick_eV": 28.2, "outcome": "SiF leaves", "after_fs": 106, "steps_calculated": 86, "highest_rise_of_the_group's_centre_Å": 6.12, "kinetic_energy_along_the_normal_eV": 3.9, "binding_that_remains_eV": 1.21, "spare_eV": 2.63, "gained_by_changes_of_spin_state_eV": 0.02, "drift_of_the_total_energy_%_of_the_kick": 0.2}], "the_slowest_flight_that_left": {"about": "In r²SCAN, after the kick of 25.34 eV. The rise, the kinetic energy and the pull are along the normal, for the centre of mass of the kicked atoms with any ligands that hung on them, less any that have broken away. Their moment is that within the PAW spheres, which hold only part of it.", "columns": ["fs", "rise_Å", "kinetic_energy_eV", "the_cell's_potential_energy_eV", "pull_back_eV_per_Å", "moment_μB"], "rows": [[5.32, 0.53, 22.67, 2.59, 8.21, 0.0], [10.77, 1.03, 17.91, 6.63, 10.34, 0.0], [17.55, 1.56, 13.03, 10.14, 7.52, 0.25], [23.96, 2.0, 9.83, 12.27, 7.3, 0.33], [33.83, 2.56, 5.8, 14.52, 7.09, 0.43], [45.55, 3.03, 2.91, 15.59, 3.49, 0.54], [60.55, 3.51, 2.03, 16.63, 3.74, 0.45], [84.55, 4.01, 0.91, 17.91, -4.93, 0.32], [106.97, 4.52, 1.17, 18.7, 0.99, 0.18]], "hardest_pull_eV_per_Å": 10.34, "at_a_rise_of_Å": 1.03, "as_SiFO_comes_clear": {"angle_from_the_normal_deg": 47, "kinetic_energy_of_its_sideways_motion_eV": 1.99, "kinetic_energy_of_its_rotation_and_vibration_eV": 1.41, "kinetic_energy_of_the_slab_eV": 3.51, "largest_move_of_an_atom_of_the_slab_Å": 1.47}}, "tests_of_the_method": {"The frozen removal energy in r²SCAN on a shifted 2×2 mesh": {"eV": 15.9, "difference_eV": 0.0, "difference_%": 0.0}, "The frozen removal energy in r²SCAN with harder or semicore PAW files at 600 eV": {"eV": 15.82, "difference_eV": -0.09, "difference_%": -0.5}}, "structure": {"about": "In Å, with atoms counted from 0.", "cell": [[12.048, 0.0, 0.0], [-0.184, 12.041, 0.0], [0.0, 0.0, 25.2]], "symbols": ["O", "Si", "Si", "Si", "O", "Si", "O", "O", "O", "O", "O", "O", "O", "O", "O", "O", "Si", "Si", "Si", "Si", "Si", "O", "O", "O", "O", "O", "H", "H", "O", "O", "H", "H", "H", "H", "Si", "Si", "O", "O", "O", "O", "O", "Si", "O", "O", "O", "O", "Si", "Si", "O", "Si", "Si", "O", "O", "O", "Si", "O", "O", "Si", "O", "O", "Si", "O", "Si", "Si", "Si", "O", "Si", "O", "O", "O", "O", "O", "O", "O", "O", "Si", "O", "O", "Si", "Si", "O", "O", "Si", "O", "Si", "Si", "O", "O", "O", "H", "O", "O", "O", "H", "O", "H", "H", "O", "H", "F"], "positions": [[8.161, 3.645, 3.092], [6.606, 3.958, 3.436], [6.571, 8.685, 3.449], [0.771, 0.764, 3.654], [7.192, 10.182, 3.744], [9.444, 3.98, 4.027], [5.076, 8.57, 4.086], [7.549, 7.546, 4.092], [5.941, 2.668, 4.148], [2.237, 0.405, 4.21], [6.488, 5.182, 4.481], [9.145, 0.083, 4.704], [11.695, 0.874, 4.784], [9.067, 5.368, 4.81], [3.884, 10.753, 4.875], [9.703, 2.679, 4.951], [7.654, 6.183, 4.968], [7.948, 10.878, 5.0], [10.2, 1.178, 5.301], [4.285, 9.267, 5.312], [3.326, 0.06, 5.346], [8.806, 9.659, 5.647], [2.968, 8.441, 5.835], [6.863, 11.426, 6.101], [5.329, 9.28, 6.562], [2.308, 11.819, 6.685], [5.891, 4.253, 2.189], [6.495, 8.504, 2.0], [0.771, 2.226, 2.933], [0.269, 11.59, 2.618], [10.634, 4.226, 3.212], [2.94, 4.14, 3.884], [1.397, 2.37, 2.221], [11.44, 11.547, 2.236], [2.838, 4.26, 5.332], [5.249, 2.552, 5.595], [4.428, 1.18, 5.623], [2.691, 5.838, 5.591], [4.24, 3.75, 5.961], [1.637, 3.428, 6.062], [7.468, 6.446, 6.533], [2.986, 7.022, 6.623], [6.451, 2.626, 6.634], [10.244, 1.147, 6.939], [4.471, 6.907, 7.285], [11.496, 3.356, 7.564], [1.064, 3.206, 7.572], [7.006, 11.559, 7.721], [8.809, 3.27, 7.675], [10.201, 2.461, 7.91], [7.377, 2.544, 7.914], [1.878, 6.961, 7.785], [7.716, 0.98, 8.178], [8.127, 10.457, 8.104], [2.084, 0.229, 8.183], [1.458, 1.738, 8.133], [0.835, 11.177, 8.732], [11.457, 10.427, 8.991], [5.603, 11.385, 8.505], [3.221, 12.341, 9.125], [1.438, 5.942, 8.963], [11.947, 6.319, 9.301], [4.665, 11.922, 9.731], [9.498, 2.737, 10.833], [2.037, 7.294, 11.508], [5.573, 1.108, 10.503], [11.442, 7.486, 10.33], [2.323, 6.229, 10.298], [2.747, 8.717, 11.18], [11.566, 8.949, 9.66], [1.633, 4.397, 8.52], [4.46, 10.72, 10.8], [2.713, 6.794, 12.894], [8.03, 2.111, 11.073], [10.21, 2.08, 9.507], [9.233, 9.618, 7.24], [10.707, 10.206, 7.545], [9.183, 8.077, 7.726], [5.213, 8.25, 7.846], [7.936, 7.072, 7.932], [6.651, 7.9, 8.473], [4.304, 8.837, 9.039], [4.213, 9.13, 10.627], [9.962, 7.017, 10.799], [8.872, 5.836, 10.525], [6.478, 2.441, 10.651], [5.324, 8.237, 11.435], [5.792, 3.432, 11.72], [8.362, 5.951, 8.993], [6.243, 4.282, 11.848], [6.604, 3.162, 9.188], [9.484, 4.351, 10.755], [0.425, 7.474, 11.599], [2.544, 5.903, 13.215], [7.598, 5.978, 11.533], [7.019, 6.749, 11.41], [5.011, 7.905, 12.288], [10.564, 11.295, 10.014], [10.414, 12.237, 9.845], [10.415, 2.312, 12.043]], "held_atoms": [0, 1, 2, 3, 4, 5, 6, 7, 8, 9, 10, 11, 12, 13, 14, 15, 16, 17, 18, 19, 20, 21, 22, 23, 24, 25, 26, 27, 28, 29, 30, 31, 32, 33], "kicked_atoms": [63, 99], "direction_of_the_kick": [0, 0, 1], "moves_of_over_0.2_Å_by_the_end_of_the_trial_at_25.34_eV": {"Si 35": [0.12, -0.05, 0.18], "O 40": [0.18, -0.24, 0.07], "O 42": [-0.16, -0.04, 0.56], "O 45": [0.11, -0.1, -0.14], "O 48": [0.25, -0.19, 0.09], "Si 49": [0.3, -0.21, 0.1], "Si 50": [0.27, -0.22, 0.15], "O 52": [0.25, -0.23, 0.05], "O 53": [-0.21, -0.34, -0.04], "O 55": [0.24, 0.07, 0.09], "O 58": [0.1, 0.04, 0.17], "Si 63": [-2.06, 0.88, 5.01], "O 65": [-0.28, 0.05, 0.28], "O 73": [-0.89, 0.21, 4.02], "O 74": [0.48, -0.36, -0.05], "Si 79": [0.08, -0.22, 0.12], "O 80": [-0.02, -0.34, -0.03], "O 81": [0.27, -0.01, -0.01], "O 83": [-0.09, 0.38, 0.31], "Si 84": [-0.24, 0.46, 0.49], "Si 85": [-0.15, -0.09, 0.23], "O 87": [0.5, -0.19, 0.43], "O 88": [0.07, 0.09, 0.38], "H 89": [0.53, -0.19, 0.32], "O 90": [0.63, -0.45, 0.48], "O 91": [-0.36, 0.76, 1.21], "H 93": [-0.27, 0.4, 0.31], "O 94": [-0.43, 0.25, 0.18], "H 95": [-0.57, 0.13, 0.12], "H 96": [0.45, 0.47, 0.1], "F 99": [-3.45, 2.05, 4.91]}}, "run_times": ["r²SCAN relaxation in VASP (100 atoms): 741 s on 16 vCPUs (AMD EPYC).", "single point in VASP (r²SCAN), 9 runs (97 to 100 atoms): 200 to 5,940 s each on 16 vCPUs (AMD EPYC, Intel Xeon).", "single points of a free atom or molecule in VASP, in several spin states (r²SCAN), 5 runs (2 to 3 atoms): 43 to 122 s each on 16 vCPUs (AMD EPYC, Intel Xeon).", "a leg of a r²SCAN trajectory in VASP, 30 runs (100 atoms): 1,621 to 6,264 s each on 16 vCPUs (AMD EPYC, Intel Xeon).", "single points in VASP (r²SCAN, r²SCAN+rVV10, PBEsol, RPBE), 2 runs (98 to 100 atoms): 140 to 1,384 s each on 16 vCPUs (AMD EPYC).", "single points of a free atom or molecule in VASP, in several spin states (r²SCAN, r²SCAN+rVV10, PBEsol, RPBE) (2 atoms): 49 s on 16 vCPUs (AMD EPYC).", "r²SCAN single point in VASP, with Bader's charges by critic2 (100 atoms): 446 s on 16 vCPUs (AMD EPYC).", "single points in VASP (r²SCAN, HSE06), 2 runs (98 to 100 atoms): 572 to 906 s each on 16 vCPUs (AMD EPYC).", "single points of a free atom or molecule in VASP, in several spin states (r²SCAN, HSE06) (2 atoms): 47 s on 16 vCPUs (Intel Xeon)."]}